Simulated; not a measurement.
{"formula": "Mg4PdZn2", "space_group": "R-3m", "property": "orbital make-up of the electronic states", "method": {"name": "r²SCAN, with Löwdin's projections of the states", "program": "our DFT code", "known_error": "In our tests on 61 crystals, our DFT code and VASP agreed within 0.05 eV on a centre and 1 point on a share nine times in ten, but another choice of orbitals often changes a share by 10 to 60% of itself, and typically moves a centre by 0.1 eV, or by 0.3 for an early metal's d and 0.7 for a metal's p."}, "notes": ["Our DFT code projects the states on free atoms' orbitals, made orthogonal by Löwdin's method, and our own script averages over energy, so counts and shares are approximate.", "A shell's centre is the mean energy of the middle 80% of its filled states, over all its element's atoms, and its marks are the means around their 10% and 90% points. Its count includes its share of the bonds, so a formally empty shell has one too.", "In our tests against measurement (in arXiv:1505.05245 and arXiv:2007.11150), r²SCAN put the d states of Zn and Cd 1.6 to 3.2 eV too high.", "Energies are from the Fermi level, and states are counted down to −12 eV, or −17 for Zn 3d. A shell may have gaps between its marks, so its centre is a mean and needn't be a level. Weight in a distant band can pull a mark far out, and the centre too.", "Densities of states are of both spins, and are converged to about 5%, except beside narrow peaks and in dips. Those at the Fermi level are averaged over about 0.1 eV, so beside a steep edge they take in its tail."], "caution": "Some of these results are doubtful; see the notes after them.", "values": {"filled_shells": {"Pd 4d": {"electrons_per_atom": 9.7, "centre_eV": -3.43, "lower_mark_eV": -4.3, "upper_mark_eV": -2.4}, "Zn 3d": {"electrons_per_atom": 10.0, "centre_eV": -7.73, "lower_mark_eV": -7.8, "upper_mark_eV": -7.7}}, "states_at_the_fermi_level_per_eV_per_atom": 0.31, "mean_states_per_eV_per_atom_in_ranges_from_the_fermi_level": {"−1.5 to 0 eV": 0.33, "−0.3 to 0 eV": 0.28, "0 to 0.3 eV": 0.32, "0 to 1.5 eV": 0.3}, "shares_at_the_fermi_level_percent": {"Pd 4d": 8, "the rest": 92}, "states_at_the_fermi_level_per_eV_per_atom_of_its_element": {"Pd 4d": 0.17, "Zn 3d": 0.003}}, "structure": {"cell": {"a": 4.535, "c": 21.767}, "sites": [["Mg", "6c", 0, 0, 0.1266], ["Mg", "6c", 0, 0, 0.3768], ["Pd", "3a", 0, 0, 0], ["Zn", "6c", 0, 0, 0.2533]], "relaxed_in": "r²SCAN", "starting_structure": "a calculated one from the Alexandria database"}, "ground_state": {"method": "r²SCAN", "program": "our DFT code", "energy_above_hull_meV_per_atom": 72, "magnetic_order": "none"}, "notes_on_the_results": {"notes": ["Within 1.5 eV of the Fermi level the density of states, per eV and atom and averaged over about 0.1 eV, is highest (0.41) at −1.00 eV. Within 1.5 eV of the Fermi level it is lowest (0.25) at +1.25 eV.", "The rest of the states lies in shells that aren't named, such as most elements' outer s, or in no orbital, as between the atoms. At the Fermi level it is so large that the named shells are a poor description. Most metals' empty p shells aren't projected on, so their neighbours' counts and shares take in part of that weight."]}, "run_times": {"this_property": ["Our DFT code, r²SCAN single point with density of states (7 atoms, 9×9×9 k-mesh, 17×17×17 k-mesh for the density of states): 10 s on 16 vCPUs (AMD EPYC)."]}}